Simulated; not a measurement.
{"series": "Al(CH3CH(CH3)O)(N(CH3)2)* → Al(N(CH3)2)* + CH3CH(CH3)O*, on the clean faces of conductors", "what_changes": "the face", "about": "These values are gathered from the members' own records, and the series may have further members that aren't given here. A pair of members is compared in the methods that have both. The methods disagree on it if two put it in opposite orders, each by more than any stated margin, and it's otherwise too close to tell if one is within that margin. Signs are counted likewise. A percentage is null where the mean size is within the margin. Agreement between methods doesn't show that they're right.", "quantities": [{"quantity": "the reaction's energy, in eV", "methods_and_checks": ["Plane-wave PAW DFT. rev-vdW-DF2 made the structures and vibrations, from starts that learned potentials proposed, and r²SCAN+rVV10, optB88-vdW and RPBE are single points on those structures. optB88-vdW is close kin to rev-vdW-DF2, so their agreement shows little, and RPBE has no dispersion, so it binds large fragments too weakly. A star marks what is adsorbed. Each fragment is alone in its cell on a clean face, where a film that grows is crowded and rough. Energies are electronic, with no zero-point energy unless they say so. Against 9 binding energies of H, O and small molecules on Ru, Rh and Ir, derived from measurements, the mean absolute error was 0.33 eV (29% of the mean size) in rev-vdW-DF2, 0.49 (43%) in r²SCAN+rVV10, 0.33 (29%) in optB88-vdW and 0.29 (25%) in RPBE. In rev-vdW-DF2, all of them were too strong. RPBE's error is mostly that of NH₃ and two alkanes, which it binds too weakly or not at all. In rev-vdW-DF2, 7 differences between them of over 0.2 eV (0.61 on average) were 25% off, and 100% had the right sign. So rev-vdW-DF2 missed our pass mark (0.2 eV and 25%, with differences under 50% off and 85% right in sign). Trends between faces are barely tested. No measured case had a halogen, a precursor or a large ligand, or was on Mo or a compound. In all 26 whole reactions that were checked against tabulated enthalpies (of metal halides, carbonyls and RuO₄), all four methods put the way from the gaseous precursor to the film too far uphill, by a mean 1.6 to 1.9 eV a molecule (47% to 57% of the mean size). Their spread doesn't show this error, and how it's shared among the steps is unknown."], "members": [{"member": "Al₃Ti(110)", "rev-vdW-DF2": 0.66, "r²SCAN+rVV10": 0.71, "optB88-vdW": 0.69, "RPBE": 0.67}, {"member": "γ-TiAl(110)", "rev-vdW-DF2": 0.53, "r²SCAN+rVV10": 0.61, "optB88-vdW": 0.55, "RPBE": 0.59}], "agreement": {"margin": 0.05, "all methods but RPBE": {"on_each_member's_sign": {"agree": 2, "disagree": 0}, "on_each_pair's_order": {"agree": 1, "disagree": 0}}, "all methods": {"on_each_member's_sign": {"agree": 2, "disagree": 0}, "on_each_pair's_order": {"agree": 1, "disagree": 0}}, "r²SCAN+rVV10 against rev-vdW-DF2": {"on_each_member's_sign": {"agree": 2, "disagree": 0}, "on_each_pair's_order": {"agree": 1, "disagree": 0}, "mean_difference": 0.065, "mean_absolute_difference_as_percent_of_the_mean_size": 10.9, "mean_absolute_difference_in_changes_between_members_as_percent_of_their_mean_size": 23.1}, "optB88-vdW against rev-vdW-DF2": {"on_each_member's_sign": {"agree": 2, "disagree": 0}, "on_each_pair's_order": {"agree": 1, "disagree": 0}, "mean_difference": 0.025, "mean_absolute_difference_as_percent_of_the_mean_size": 4.2, "mean_absolute_difference_in_changes_between_members_as_percent_of_their_mean_size": 7.7}, "RPBE against rev-vdW-DF2": {"on_each_member's_sign": {"agree": 2, "disagree": 0}, "on_each_pair's_order": {"agree": 1, "disagree": 0}, "mean_difference": 0.035, "mean_absolute_difference_as_percent_of_the_mean_size": 5.9, "mean_absolute_difference_in_changes_between_members_as_percent_of_their_mean_size": 38.5}}}, {"quantity": "the barrier, as the rise from the reactants to the highest of them, the top and the products, in eV", "methods_and_checks": ["Plane-wave PAW DFT. rev-vdW-DF2 made the structures and vibrations, from starts that learned potentials proposed, and r²SCAN+rVV10, optB88-vdW and RPBE are single points on those structures. optB88-vdW is close kin to rev-vdW-DF2, so their agreement shows little, and RPBE has no dispersion, so it binds large fragments too weakly. A star marks what is adsorbed. Each fragment is alone in its cell on a clean face, where a film that grows is crowded and rough. Energies are electronic, with no zero-point energy unless they say so. Against 15 barriers of small molecules on Ru, Rh, Ir and NiAl, derived from measurements (three are those of functionals that match molecular beams, one of them RPBE), the mean absolute error was 0.41 eV (46% of the mean size) in rev-vdW-DF2, 0.50 (55%) in r²SCAN+rVV10, 0.35 (39%) in optB88-vdW and 0.16 (18%) in RPBE. On average rev-vdW-DF2 put the 7 from the gas 0.56 eV (77%) too low, the 5 splittings on the surface 0.29 eV (31%) too low and the 3 recombinations 0.28 eV (22%) too high. In rev-vdW-DF2, 29 differences between them of over 0.2 eV (0.87 on average) were 58% off, and 86% had the right sign. So rev-vdW-DF2 missed our pass mark (0.2 eV and 25%, with differences under 50% off and 85% right in sign). RPBE met it. Trends between faces are barely tested. No measured case had a halogen, a precursor or a large ligand, or was on Mo or a silicide. In all 26 whole reactions that were checked against tabulated enthalpies (of metal halides, carbonyls and RuO₄), all four methods put the way from the gaseous precursor to the film too far uphill, by a mean 1.6 to 1.9 eV a molecule (47% to 57% of the mean size). Their spread doesn't show this error, and how it's shared among the steps is unknown."], "members": [{"member": "Al₃Ti(110)", "rev-vdW-DF2": 0.99, "r²SCAN+rVV10": 1.12, "optB88-vdW": 1.0, "RPBE": 1.08}, {"member": "γ-TiAl(110)", "rev-vdW-DF2": 0.85, "r²SCAN+rVV10": 0.97, "optB88-vdW": 0.84, "RPBE": 0.86}], "agreement": {"margin": 0.05, "all methods but RPBE": {"on_each_member's_sign": {"agree": 2, "disagree": 0}, "on_each_pair's_order": {"agree": 1, "disagree": 0}}, "all methods": {"on_each_member's_sign": {"agree": 2, "disagree": 0}, "on_each_pair's_order": {"agree": 1, "disagree": 0}}, "r²SCAN+rVV10 against rev-vdW-DF2": {"on_each_member's_sign": {"agree": 2, "disagree": 0}, "on_each_pair's_order": {"agree": 1, "disagree": 0}, "mean_difference": 0.125, "mean_absolute_difference_as_percent_of_the_mean_size": 13.6, "mean_absolute_difference_in_changes_between_members_as_percent_of_their_mean_size": 7.1}, "optB88-vdW against rev-vdW-DF2": {"on_each_member's_sign": {"agree": 2, "disagree": 0}, "on_each_pair's_order": {"agree": 1, "disagree": 0}, "mean_difference": 0.0, "mean_absolute_difference_as_percent_of_the_mean_size": 1.1, "mean_absolute_difference_in_changes_between_members_as_percent_of_their_mean_size": 14.3}, "RPBE against rev-vdW-DF2": {"on_each_member's_sign": {"agree": 2, "disagree": 0}, "on_each_pair's_order": {"agree": 1, "disagree": 0}, "mean_difference": 0.05, "mean_absolute_difference_as_percent_of_the_mean_size": 5.4, "mean_absolute_difference_in_changes_between_members_as_percent_of_their_mean_size": 57.1}}}]}